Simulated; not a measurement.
{"formula": "Ba2ZrTe4", "space_group": "P2_1/m", "property": "refractive index and optical absorption", "method": {"name": "r²SCAN+rVV10 by independent particles, moved to HSE06's gap, without excitons, local fields, phonons or spin–orbit coupling", "program": "dft", "known_error": "In our tests on 54 crystals with direct gaps over 1.2 eV, it missed the refractive index measured below the gap by 3% on average, while Abbe numbers were about a quarter too high, and absorption near the edge was often only half the measured."}, "notes": ["If p, d or f levels of Te form a band edge, spin–orbit coupling mixes them, which can brighten a weak or forbidden transition, though not one that parity forbids, and can shrink the spread between polarisations.", "The onsets share the error of HSE06's gap. In our tests on 150 semiconductors to which it gave 1 to 4 eV, HSE06 missed the measured gap by 0.3 eV on average, and was up to about 1 eV too narrow in ionic ones.", "Coordinates of k are in the reciprocal axes of the conventional cell.", "The remaining notes are on the crystal's structure and ground state.", "The gap in r²SCAN+rVV10 is typically 20 to 30% too narrow, by our tests."], "caution": "Some of these results are doubtful; see the notes after them.", "values": {"refractive_index_at_long_wavelengths": 2.62, "electronic_permittivity": 6.86, "refractive_index_at_589_nm": 3.08, "refractive_index_at_589_nm_by_polarisation": {"along c": 2.97, "perpendicular to the bc plane": 3.05, "along b": 3.23}, "birefringence_at_long_wavelengths": 0.036, "birefringence_at_589_nm": 0.262, "abbe_number": null, "onset_of_direct_absorption_at_1_per_μm_eV": 2.13, "onset_above_band_gap_eV": 0.16, "onset_of_direct_absorption_at_10_per_μm_eV": 2.57, "direct_absorption_at_589_nm_per_μm": 0.84, "efficiency_of_an_ideal_solar_cell_0.5_μm_thick_by_direct_absorption_percent": 18.1}, "structure": {"cell": {"a": 7.853, "b": 7.705, "c": 9.707, "beta": 108.26}, "sites": [["Ba", "2e", 0.2182, 0.25, 0.0505], ["Ba", "2e", 0.2607, 0.25, 0.5677], ["Zr", "2e", 0.7722, 0.25, 0.1981], ["Te", "2e", 0.5738, 0.25, 0.3831], ["Te", "2e", 0.5918, 0.25, 0.9088], ["Te", "4f", 0.0156, 0.5132, 0.2641]], "relaxed_in": "r²SCAN+rVV10", "starting_structure": "a calculated one from the Alexandria database"}, "ground_state": {"method": "r²SCAN+rVV10", "program": "dft", "energy_above_hull_meV_per_atom": 90, "magnetic_order": "none"}, "notes_on_the_results": {"notes": ["Every transition is moved up by 0.35 eV, which makes the least direct gap 1.97 eV, as in HSE06. That is also its band gap.", "The transition across r²SCAN+rVV10's least direct gap, at the zone-boundary point k = (0.5, 0, 0), is forbidden or nearly so: its Kane energy 2|p|²/m is under 0.01 eV. The first transition at that point whose mean Kane energy is 1 eV or more lies 0.73 eV higher.", "Some polarisation reaches 1 per μm at 2.06 eV, and at 2.51 eV all of them do, a spread of 0.45 eV. The first polarisation lies along b and the last at 40° from a, 90° apart.", "Up to 9 eV, the mean ε₂, smoothed by 0.1 eV, has peaks of 9.3 at 3.2 eV and 7.0 at 6.2 eV.", "Light of 589 nm lies above the direct gap, so the index there is the real part of a complex one, which we haven't tested and which can change fast with the wavelength. The mean index rises by 0.6953 from 656 to 486 nm, for an Abbe number of 3.0, which doesn't count, since the crystal absorbs at or near those wavelengths.", "Sunlight (AM1.5G) offers 15.2 mA/cm² above the band gap of 1.97 eV, of which a film 500 nm thick on a mirror, with no reflection at its front, absorbs 11.8. With only the radiative loss of a perfect absorber with that gap, a film's efficiency would be 18.1%.", "Spin–orbit coupling, which is left out, narrows the least direct gap by 0.08 eV, and may move the onsets by as much."]}, "run_times": {"this_property": ["HSE06 single point with band energies (14 atoms, 3×3×3 k-mesh, bands at 7 k-points): 28 s on 32 vCPUs (AMD EPYC).", "r²SCAN+rVV10 single point with independent-particle optics (14 atoms, 30 k-points, 219 bands, k·p interpolation between the k-points): 2.2 min on 4 vCPUs (AMD EPYC).", "r²SCAN+rVV10 single point with independent-particle optics (14 atoms, 30 k-points, 1 k-point for the optics, 61 empty bands): 59 s on 4 vCPUs (AMD EPYC).", "Together these used 28 vCPU-minutes."]}}